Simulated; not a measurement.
{"formula": "TiCoRuGe", "space_group": "F-43m", "property": "magnetic ground state among collinear orders", "method": {"name": "r²SCAN", "program": "dft", "known_error": "On metals of V to Ni other than oxides and halides in our tests, it told rightly whether a magnet has a net moment or is an antiferromagnet in 82 of 96, made strong magnets' net moments 14% too large on average, and gave moments to 13 of 22 that have no magnetic order. Its competing phases and elements may have used any of our builds. Put on one zero, their energies agreed within 0.13 meV per atom in nine of ten, but about one magnetic run in fifty ended in another state."}, "notes": ["The moments are spins alone, and a site's is that within a sphere whose radius is about 0.4 of its atom's shortest bond.", "r²SCAN puts the magnetic metals Cr, Fe and Co too low in energy beside many of their compounds, so one that has been made can seem unstable, most of all where that element is among its competing phases.", "Plain r²SCAN's moments in the antiferromagnetic metals that we tested were about right where the measured ones are large, but 1 to 2 μB too high where those are about 2 μB or less. Plain r²SCAN also gives moments, small or large, to many metals that have no magnetic order."], "caution": "Some of these results are doubtful; see the notes after them.", "structure": {"cell": {"a": 5.949}, "sites": [["Ti", "4a", 0, 0, 0], ["Co", "4c", 0.25, 0.25, 0.25], ["Ru", "4d", 0.75, 0.75, 0.75], ["Ge", "4b", 0.5, 0.5, 0.5]], "relaxed_in": "r²SCAN", "starting_structure": "a calculated one from the Open Quantum Materials Database"}, "values": {"magnetic_order": "antiferromagnetic", "kind_of_order_is_decided_in_this_method": true, "net_moment_μB_per_formula_unit": 0.0, "site_moments_μB": {"Co": [1.33, -1.33], "Ru": [0.13, -0.13]}, "list_of_orders": [{"order": "the ground state's order (spins opposed in 2/3 of the Co–Co pairs at 4.21 Å and none at 5.95 Å)", "energy_meV_per_magnetic_atom": -34}, {"order": "parallel spins", "energy_meV_per_magnetic_atom": 0}, {"order": "spins opposed in 2/3 of the Co–Co pairs at 4.21 Å and 1/3 at 5.95 Å", "energy_meV_per_magnetic_atom": 21}, {"order": "spins opposed in half of the Co–Co pairs at 4.21 Å and all at 5.95 Å", "energy_meV_per_magnetic_atom": 197}]}, "ground_state": {"method": "r²SCAN", "program": "dft", "energy_above_hull_meV_per_atom": 86}, "notes_on_the_results": {"notes": ["By their coarse meshes of k-points, the list's energies can be several meV off.", "Spins are opposed in 2/3 of the Co–Co pairs at 4.21 Å and in none at 5.95 Å. The spins form alternating (100) layers, 3.0 Å apart.", "This is the lowest state found from five collinear starts. The list's distances and energies, per Co, are from rougher runs with fewer k-points, on the structure relaxed from parallel spins. With the full k-points, and relaxed only where that promised a gain, this state lies 34 meV per Co below parallel spins. Relaxing this order promised next to no gain, so its structure is the one to which the parallel start relaxed. The list leaves out the state without moments, which lies at +332."]}}